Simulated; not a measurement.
{"film": "amorphous Ga–Zn oxide (Ga:Zn = 5:1)", "defect": "a doubly ionised oxygen vacancy", "series": "Oxygen vacancies in whole cells of amorphous In–Ga–Zn oxides, from film to film", "method": "Plane-wave PAW DFT in our DFT code, at the one k-point (¼, ¼, ¼) and at the film's own fixed lattice. r²SCAN found the structures, with the middle of a smooth cutoff at 330 eV in the searches and then at 540 eV. HSE06, DD-PBE0 and HISS are single points at those structures, at 510 eV. DD-PBE0 has 1/ε∞ = 0.309 of exact exchange, by the film's calculated ε∞, and HISS is a double range-separated hybrid. An even number of electrons was relaxed without spin, and then tested for a lower magnetic state in r²SCAN, but not in the hybrids. \"HSE06, relaxed\" has each structure converged again in HSE06. The search alone was at the k-point (½, ½, ½). A site is named by the metals about its O in the perfect film. A vacancy's site is the O's place that is left over when all O are matched to those by the least movement. The vacancy was relaxed at every O, and again with each near O halfway into it. Further starts came from a learned potential, which relaxed nine hard shakes at every O, and annealed the 16 lowest sites for 16 ps at up to 900 K. The neutral vacancy was relaxed at every O and about the lowest ionised forms, with metals drawn together, but had no anneal of its own, which may raise the level. A neutral form counts only if it keeps its electrons, though one that gives them to the conduction band may lie lower. A minimum or a hop wasn't kept if its atoms that move over 0.5 Å (16 or more, for a neutral form) form a chain across the cell, and so join their own images. A glass can relax for good when it's disturbed. So at low or limiting minima the defect was undone and the film relaxed, and any gain of over 0.05 eV was added back there, and at each minimum that is nearer to that film than to the first. That test can miss a gain, so a low site may still owe some of its depth to one. It can also find a gain that a form hadn't taken, which puts that form too high. A vacancy's O was put back in its own place and in other holes, 24 of them for the lowest sites. A minimum's chain across the cell was counted from the first film. But once the search had ended, up to two refused minima of charge +2 were tested further, if they lay over 0.05 eV under the lowest and had no chain as counted from a film that had relaxed for good. Each was kept if it stayed that low after more tests for a gain, and also after allowing for its change against plain vacancies in a cell four times as large. A gain that those tests found was also added back at any kept minimum that is nearer to its film than to every earlier one. The table's energies are r²SCAN single points at 540 eV on the search's structures. An O's lowest minimum may also be one that the search for hops came upon, and the low sites were searched hardest. The cell's lowest were relaxed again at 540 eV. A linear fit of ours, of the hybrids' energies to interatomic distances, then picked any further minima of charge +2 that a hybrid might put under the lowest, and up to three of those were converged too. One was passed over if it lay in another relaxed film, or if its own or a neighbour's undoing showed a gain in r²SCAN, or by that fit one of over half its depth in a hybrid. No value is the fit's. A formation energy has the Fermi level at the same method's conduction edge, with the atoms at rest, counts O from ½O₂ and H from ½H₂, and has Kumagai and Oba's correction for a charge's images, as the mean over the cell's converged structures at that charge. The level is the Fermi level at which the lowest forms that were found at the two charges tie, wherever they lie in the cell. It's counted from that edge, so one in the gap is negative. Lengths, charges and harmonic wavenumbers are r²SCAN's. In, Ga and Zn count as bonded to O within 2.65, 2.35 and 2.5 Å, and to H within 2.45, 2.2 and 2.25. A bond to O is broken or made if it passes that by 0.15 Å on both sides.", "film's_making": "The film is modelled by 8 cubic, periodic and stoichiometric cells of 174 atoms, with no surface and no hydrogen of their own. A learned potential cooled each from a melt, at 10 K/ps from 1,900 to 700 K, at no pressure. r²SCAN relaxed the cells to zero pressure, though a cube keeps a shear stress of about 1 GPa, and aged them: it put a vacancy (neutral, and +2) or a proton at each O, or a hydride beside each metal atom, relaxed, undid that and relaxed again, and kept any form that was over 0.04 eV lower with no O–O or metal–metal bond. A wider search can still find lower ones. A sputtered or ALD film isn't made so, and its structure may differ.", "known_errors": "In six cells of different compositions, r²SCAN's search for the ionised vacancy went on with more starts at every O, about 65% more hops and a longer anneal at 1,000 K, which lowered the lowest site in two, by 0.05 and 0.15 eV (2 and 10% of the long-range barrier). None of those cells was of lowered density. A minimum that is nearer to several relaxed films than to the first takes the greatest of their gains, which may be too much. At the search's own sites every method takes r²SCAN's gain, which the lowest has in about a third of the cells. Some of a site's depth in a hybrid may be a gain of the film's that r²SCAN lacks. The remaining tests were of defects at single sites in such films. Forms in five compositions were relaxed again in cells eight times as large, in r²SCAN at the lower cutoff and with no new search. Some bare vacancies then gave their electrons to the band, and fell by 0.4 to 1.5 eV (30% of r²SCAN's gap or more), so the small cell can hold forms that a film wouldn't. They were all three neutral ones whose filled level lay within 0.3 eV of the conduction edge, three of 13 from there to 0.7, and seven of nine at +1 within 0.6, but none of 13 deeper forms. With electrons kept at the defect, 39 levels moved by 0.05 eV (root mean square; 4% of that gap), and 81 formation energies by 0.06, but 20 others, in which more than five atoms move over 0.5 Å, by 0.18 (15%). At the same structures, 16 r²SCAN levels differed in VASP by 0.04 eV, and 40 formation energies by 0.07 (root mean squares; 3 and 5% of the gap). From each method's conduction edge, 29 levels lay on average 0.57 eV higher in r²SCAN than in the RPA with G₀W₀'s edge, and 0.40 higher in HSE06 (19 and 14% of G₀W₀'s gap). DD-PBE0's and HISS's differed from the RPA's by 2 and 5% of it (root mean squares), though their gaps are 17% wider.", "lab_check": "We found no measured thermodynamic level or formation energy of this defect in an amorphous film, so those and their trends with composition are unchecked. In crystalline ZnO, each method makes the vacancy deep, with no stable +1 charge, as is observed. Its filled level's depth there was 32% (1.0 eV) less than its absorption peak's energy in HSE06, which misses our bar of 0.8 eV, and 9 to 11% less in DD-PBE0 and HISS. With no bar set, 53 neutral vacancies' filled levels in amorphous InGaZnO₄ were compared with the mean optical depths of states in two sorts of transistor, which were put down to vacancies only by comparison with DFT. On average HSE06's were 17 and 31% too shallow, DD-PBE0's 36 and 13% too deep, and HISS's within 15%. HSE06's gap of amorphous InGaZnO₄ is 21% under measured ones, and DD-PBE0's and HISS's are 8 to 9% over.", "cell": {"name": "cell 2", "atoms": "Ga60 Zn12 O102", "side_Å": 12.89, "film's_density_g/cm³": 5.2, "defects_per_cm³": "5e+20"}, "table_in_r²SCAN": {"columns": "the O that was taken out and its metals; after a plain relaxation, the O whose place is vacant, the furthest move of an atom in Å and the energy; and the energy of the lowest minimum that was found with the first O's place vacant. Energies are in eV, over the table's lowest.", "rows": ["72 Ga4 72 0.5 1.65 1.41", "73 Ga3 73 1.0 1.69 1.69", "74 Ga3 74 0.9 1.40 0.38", "75 Ga2Zn 75 1.2 2.86 1.93", "76 Ga3 76 0.9 2.06 2.06", "77 Ga3 145 2.5 1.13 2.49", "78 Ga2Zn 78 1.0 2.09 1.60", "79 Ga3Zn 78 1.8 1.99 2.03", "80 Ga3 80 1.2 1.42 0.92", "81 Ga2Zn 81 0.9 2.33 2.33", "82 GaZn2 82 1.0 0.79 0.64", "83 Ga2Zn 83 1.6 1.21 1.17", "84 Ga2Zn 84 1.5 1.96 1.94", "85 Ga2Zn 85 0.9 1.26 0.90", "86 Ga3 86 1.5 2.22 2.22", "87 Ga3 98 2.3 1.33 none", "88 Ga3 88 1.2 1.62 1.30", "89 Ga3 89 0.8 1.34 1.34", "90 Ga2Zn 90 0.7 1.67 1.12", "91 Ga3 91 1.7 2.74 2.74", "92 Ga3 164 2.0 1.97 1.80", "93 Ga2Zn2 145 2.2 0.35 none", "94 Ga2Zn 94 0.7 2.68 2.25", "95 Ga3 95 0.8 2.56 2.27", "96 Ga3 96 0.9 2.84 2.47", "97 Ga3 97 1.1 2.95 2.95", "98 Ga4 98 1.0 0.81 0.60", "99 Ga2 99 1.2 1.97 1.80", "100 Ga2Zn2 100 1.2 2.47 2.01", "101 Ga3 101 0.8 0.55 0.12", "102 Ga2Zn 133 2.2 1.29 2.68", "103 Ga3 103 1.0 1.51 1.27", "104 Ga2 104 1.3 1.99 1.53", "105 Ga2Zn 105 1.3 1.33 1.33", "106 Ga2Zn 106 1.0 1.59 1.38", "107 Ga3 107 0.9 1.86 0.83", "108 Ga3 158 2.4 1.73 none", "109 Ga2Zn 109 0.9 1.56 1.25", "110 Ga2Zn 110 1.9 1.91 1.91", "111 Ga2Zn 123 1.4 1.66 3.00", "112 Ga2Zn 112 0.8 1.89 1.89", "113 Ga2 113 1.0 2.18 2.15", "114 Ga3 153 2.2 0.92 1.45", "115 Ga3 115 0.7 2.24 2.04", "116 Ga2Zn 116 0.9 2.17 2.04", "117 Ga3 117 0.8 2.24 1.66", "118 Ga3 88 1.4 1.97 2.37", "119 Ga3 119 1.0 2.63 2.63", "120 Ga3 158 1.4 1.93 1.40", "121 Ga3 121 1.0 3.69 3.08", "122 Ga3 122 0.8 3.93 3.55", "123 Ga3 123 1.3 1.66 1.61", "124 Ga3 124 1.1 1.88 1.66", "125 Ga3 125 1.5 2.72 1.43", "126 Ga3 126 1.2 2.09 2.07", "127 Ga3 127 0.9 1.69 1.49", "129 Ga3Zn 129 1.2 1.88 1.29", "130 Ga2Zn 130 0.9 2.57 2.57", "131 Ga2Zn 131 1.0 0.92 0.50", "132 Ga2Zn 132 1.0 1.76 1.48", "133 Ga4 149 1.5 0.85 1.14", "134 Ga2Zn 134 1.5 1.27 1.27", "135 Ga3 135 0.9 0.96 0.91", "136 Ga2Zn 136 0.9 2.75 2.22", "137 Ga3 137 1.0 1.31 1.13", "138 Ga2Zn 138 1.1 2.90 2.90", "139 Ga3 139 1.1 0.83 0.49", "140 Ga2Zn 140 1.4 1.96 1.96", "141 Ga2Zn 141 1.7 1.81 1.81", "142 Ga2Zn 142 1.4 1.88 1.88", "143 Ga2Zn 143 0.6 2.30 1.96", "144 Ga2Zn 144 1.2 2.76 2.76", "145 Ga2Zn 145 0.5 0.40 0.00", "146 Ga3 165 2.0 0.32 1.69", "147 Ga2Zn 147 1.1 1.53 1.37", "148 Ga3 148 0.9 3.28 3.05", "149 Ga3 149 1.3 0.85 0.85", "150 Ga3 150 1.2 1.98 1.88", "151 Ga3 151 1.1 1.95 1.72", "152 Ga2Zn 152 0.6 2.29 2.29", "153 Ga2Zn 153 0.7 0.92 0.77", "154 Ga2Zn 154 1.5 3.75 3.75", "155 Ga2Zn 155 1.1 2.08 1.21", "156 Ga3 135 1.7 1.45 0.80", "157 Ga2Zn 157 0.8 3.43 2.26", "158 Ga3Zn 158 0.6 1.73 1.47", "159 Ga3 159 0.8 2.24 1.41", "160 Ga3 160 1.0 3.24 3.00", "161 Ga3 161 0.5 2.02 1.50", "162 Ga2Zn 162 0.9 2.81 2.81", "163 Ga3 163 1.0 2.84 2.61", "164 Ga4 164 0.6 1.33 0.85", "165 Ga3 165 1.0 0.32 0.15", "166 Ga3 166 0.7 2.38 2.03", "167 Ga3 167 1.1 1.36 1.36", "168 GaZn3 168 1.1 1.38 0.91", "169 Ga2Zn 169 0.7 2.30 1.53", "170 Ga3 170 0.6 0.94 0.94", "171 Ga2Zn 171 1.1 3.12 3.12", "172 Ga2Zn 172 0.7 2.49 2.49", "173 Ga2Zn 173 1.2 1.21 1.21"], "after_a_plain_relaxation": {"mean_eV": 1.89, "standard_deviation_eV": 0.77, "mean_by_metals_eV": {"Ga4": "1.16 at 4 sites", "Ga3Zn": "1.87 at 3 sites", "Ga3": "1.89 at 48 sites", "Ga2Zn": "2.02 at 39 sites", "Ga2": "2.05 at 3 sites"}}}, "O_whose_plain_relaxation_failed_or_spanned_the_cell": {"Ga2Zn": 1}, "cell's_gap_eV": {"r²SCAN": 2.14, "HSE06": 3.33, "DD-PBE0": 4.63, "HISS": 4.25, "HSE06, relaxed": 3.37}, "lowest_at_charge_+2": [{"site": "O 145 (Ga2Zn)", "its_metals_in_the_perfect_film_(and_how_many_O_each_has)": "Ga at 1.88 Å (5 O), Ga at 1.91 Å (5 O), Zn at 1.92 Å (4 O)", "film's_change": {"furthest_move": "O by 1.35 Å", "move_over_0.5_Å": "15 O, 3 Ga and 4 Zn", "bonds_broken": "6 Ga–O and 6 Zn–O", "bonds_made": "4 Ga–O and 5 Zn–O"}, "atoms_within_3.5_Å_xyz": "Ga 1.58 1.05 -0.72; O 0.67 0.26 -2.10; O 0.51 2.20 0.24; Ga -0.89 1.80 1.40; O -0.49 -2.34 -1.02; O -2.53 -0.77 -0.16; O 2.70 0.10 0.38; O -1.15 0.37 2.48; Zn -1.87 -1.27 1.65; Ga 0.31 -1.52 -2.57; O -2.40 2.14 0.43; Ga -2.30 -2.12 -1.45; Ga -3.37 0.80 -0.48", "formation_energy_eV": {"r²SCAN": 3.26, "HSE06": 3.48, "HISS": 4.16, "HSE06, relaxed": 3.53}}, {"site": "O 101 (Ga3)", "its_metals_in_the_perfect_film_(and_how_many_O_each_has)": "Ga at 1.91 Å (4 O), Ga at 1.93 Å (5 O), Ga at 1.99 Å (5 O)", "film's_change": {"furthest_move": "O by 1.19 Å", "move_over_0.5_Å": "5 O, 1 Ga and 1 Zn", "bonds_broken": "5 Ga–O and 1 Zn–O", "bonds_made": "5 Ga–O and 1 Zn–O"}, "atoms_within_3.5_Å_xyz": "Ga -0.95 1.03 1.68; Ga 1.24 -1.41 1.23; O 0.93 0.94 -1.83; O 0.58 0.01 2.22; O 1.43 -1.76 -0.55; O -2.06 -0.42 1.33; Ga 0.03 2.32 -1.08; O -1.07 2.41 0.41; Ga 1.23 -0.93 -2.27; O -2.40 1.05 -1.41; Zn -2.83 -0.70 -0.62; O -1.92 -2.40 -0.56; O 3.00 0.92 0.69; O 0.21 -2.85 1.83", "formation_energy_eV": {"r²SCAN": 3.38, "HSE06": 3.7, "DD-PBE0": 4.81, "HISS": 4.56}}, {"site": "O 165 (Ga3)", "its_metals_in_the_perfect_film_(and_how_many_O_each_has)": "Ga at 1.90 Å (5 O), Ga at 1.94 Å (4 O), Ga at 1.98 Å (5 O)", "film's_change": {"furthest_move": "Zn by 1.54 Å", "move_over_0.5_Å": "1 Zn, 3 Ga and 8 O", "bonds_broken": "6 Ga–O and 1 Zn–O", "bonds_made": "5 Ga–O and 1 Zn–O"}, "atoms_within_3.5_Å_xyz": "O 1.43 -0.33 -0.80; Ga -0.24 -1.26 -1.44; O 0.02 -2.04 0.32; Ga -0.37 -1.09 2.05; Ga 1.76 1.47 -0.99; O -0.74 0.36 -2.44; O -1.03 0.54 2.33; Ga 2.12 -1.43 0.53; O -2.59 0.85 -0.13; O 1.46 -1.14 2.30; O 0.88 2.83 -0.22; Ga -2.23 1.73 1.47; Ga -2.20 1.44 -1.85; O -1.97 -1.92 -1.73", "formation_energy_eV": {"r²SCAN": 3.41}, "notes": ["Here or in a minimum beside it the film itself has relaxed for good, for which 0.25 eV, from the search, was added to every method's energy."]}], "lowest_at_charge_0,_from_218_starts": [{"site": "O 104 (Ga2)", "trapped_electrons": {"of_the_highest_filled_level": "Ga with 3 O has 14% (and gains 0.66 e), Ga with 3 O has 12% (and gains 0.55 e), Zn with 4 O has 7% (and gains 0.01 e)", "closest_of_those_metals": "Ga–Ga at 2.48 Å, against 3.11 in the perfect film"}, "film's_change": {"furthest_move": "Ga by 0.35 Å"}, "atoms_within_3.5_Å_xyz": "Ga -0.05 1.09 -0.97; Ga 1.47 -0.31 0.41; O -1.84 1.67 -1.09; O 1.59 -2.20 0.24; O 1.87 -0.20 2.22; O 0.49 2.84 -0.40; O 3.03 0.23 -0.48; O 0.60 1.37 -2.73; O -1.28 2.07 1.94; Ga 0.20 3.10 1.33; O -0.88 -1.61 2.90; O 1.65 -1.22 -2.76; O -1.71 -2.99 0.52", "formation_energy_eV": {"r²SCAN": 3.12, "HSE06": 2.98, "DD-PBE0": 3.08, "HISS": 3.32, "HSE06, relaxed": 2.96}}, {"site": "O 134 (Ga2Zn)", "trapped_electrons": {"of_the_highest_filled_level": "Ga with 3 O has 20% (and gains 0.69 e), Ga with 3 O has 17% (and gains 0.53 e)", "closest_of_those_metals": "Ga–Ga at 2.42 Å, against 3.10 in the perfect film"}, "film's_change": {"furthest_move": "O by 0.92 Å", "move_over_0.5_Å": "3 O, 2 Zn and 1 Ga", "bonds_broken": "5 Ga–O and 2 Zn–O", "bonds_made": "2 Ga–O and 2 Zn–O"}, "atoms_within_3.5_Å_xyz": "Ga -1.20 -0.48 0.76; Ga -0.63 -0.18 -1.57; O 0.00 -0.97 2.10; O -1.01 2.33 0.32; Ga 1.71 -1.28 1.49; O 0.82 0.59 -2.56; O 1.54 -2.35 0.00; Zn 0.81 2.62 0.93; O -0.44 -2.02 -2.09; O -1.99 0.58 2.18; O 2.66 0.27 1.66; Ga 2.33 1.25 -1.78; O -2.96 -1.25 0.66; O -2.09 0.27 -2.58; O 1.96 2.68 -0.62; O 0.61 1.88 2.76", "formation_energy_eV": {"r²SCAN": 3.16, "HSE06": 2.91, "DD-PBE0": 2.97, "HISS": 3.1, "HSE06, relaxed": 2.91}}], "level_(+2/0)_from_the_conduction_edge_eV": {"r²SCAN": -0.07, "HSE06": -0.28, "DD-PBE0": -0.79, "HISS": -0.53, "HSE06, relaxed": -0.31}, "methods_agree_on_its_sign": true, "notes": ["The defect was undone at 56 minima of charge +2, and gains of up to 0.51 eV were added back at 37 of all 635."], "run_times": ["rough r²SCAN relaxations of a search, in our DFT code, 129 runs (173 to 174 atoms): 88 to 2,370 s each on 4 vCPUs (AMD EPYC, Intel Xeon).", "relaxations with a learned potential, and not DFT, 2 runs (173 atoms): 92 to 98 s each on one shared H100.", "anneals by molecular dynamics, and relaxations with a learned potential, and not DFT, 2 runs (173 atoms): 255 to 274 s each on one shared H100.", "r²SCAN single points at the search's sites, with the search for lower states, in our DFT code, 7 runs (173 atoms): 80 to 127 s each on one H100.", "r²SCAN relaxation and single point, in our DFT code, 6 runs (173 to 174 atoms): 285 to 618 s each on 8 vCPUs (AMD EPYC 9755, Intel Xeon).", "single points in HSE06, DD-PBE0, HISS, with the search for lower states, in our DFT code, 15 runs (173 atoms): 39 to 67 s each on one H100.", "HSE06 relaxation and single point, in our DFT code, 5 runs (173 atoms): 21 to 46 s each on one H100.", "single points in HSE06, DD-PBE0, HISS, with the search for lower states, in our DFT code (174 atoms): 733 s on 16 vCPUs (AMD EPYC).", "HSE06 relaxation and single point, in our DFT code (174 atoms): 529 s on 16 vCPUs (Intel Xeon).", "single points in r²SCAN, HSE06, DD-PBE0, HISS, with the search for lower states, in our DFT code (174 atoms): 7,914 s on 32 vCPUs (Intel Xeon).", "single points in HSE06, with the search for lower states, in our DFT code (174 atoms): 40 s on one H100.", "the whole cell's rough r²SCAN force constants, by finite differences, in our DFT code, 13 runs (173 atoms): 119 to 198 s each on one H100.", "r²SCAN saddle search and single point, in our DFT code, 10 runs (173 atoms): 209 to 753 s each on 8 vCPUs (AMD EPYC, Intel Xeon).", "HSE06 saddle search and single point, in our DFT code, 10 runs (173 atoms): 26 to 52 s each on one H100.", "the molecule O₂ in each method, in our DFT code (2 atoms): 44 s on one H200."]}